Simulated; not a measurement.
{"formula": "CsCdAuS2", "space_group": "Cmme", "property": "relaxed structure and ground state", "method": {"name": "BEEF-vdW", "program": "VASP 6.6.1", "in_general": "The crystal is relaxed with density functional theory in VASP, a plane-wave PAW code, using BEEF-vdW, a nonlocal van der Waals functional that was trained on molecules, solids and surfaces, with spin. DFT starts from a learned potential's guess (PET-MAD or PET-OMat) where that lies near the starting structure, and from the starting structure too where the guess goes far. A few collinear magnetic orders are tried wherever a moment survives, and the relaxation keeps the starting symmetry unless such an order lowers it. All this is at 0 K, for perfectly ordered crystals, without zero-point energy, spin–orbit coupling or a Hubbard U. VASP gives the energies, forces and stresses, and our own optimiser moves the atoms and the cell, with the stress corrected for the finite cutoff."}, "values": {"volume_Å3_per_atom": 30.87, "density_g_per_cm3": 5.45, "formation_energy_eV_per_atom": -0.783, "band_gap_eV": 2.15, "least_direct_gap_eV": 2.48, "magnetic_order": "none"}, "structure": {"cell": {"a": 6.872, "b": 14.338, "c": 6.266}, "sites": [["Cs", "4g", 0, 0.25, 0.2687], ["Cd", "4a", 0.25, 0, 0], ["Au", "4d", 0, 0, 0.5], ["S", "8m", 0, 0.1047, 0.7901]], "relaxed_in": "BEEF-vdW", "starting_structure": "a measured one from the Crystallography Open Database", "before_relaxation": {"space_group": "Cmme", "cell": {"a": 6.583, "b": 14.055, "c": 6.037}, "sites": [["Cs", "4g", 0, 0.25, 0.2719], ["Cd", "4a", 0.25, 0, 0], ["Au", "4d", 0, 0, 0.5], ["S", "8m", 0, 0.1087, 0.7881]]}}, "measured": ["Measured at an unlisted temperature: a = 6.583 Å, b = 14.055 Å and c = 6.037 Å (Chemistry - A European Journal, 1998; COD 1510375). The relaxed volume is 10.5% larger. In the measured cell, the relaxed fractional coordinates put every atom within 0.06 Å of its measured place."], "notes_on_the_results": {"notes": ["Relaxed CsCdAuS₂: space group Cmme, 10 atoms in the primitive cell, 30.87 Å³ per atom, 5.45 g/cm³", "Neighbours: Cs has 8 S (2 at 3.65, 2 at 3.87 and 4 at 4.03 Å) and 2 Au at 3.87 Å [CsS₈ cube]. Cd has 4 S at 2.63 Å [CdS₄ tetrahedron, angles 99 to 120°]. Au has 2 S at 2.36 Å (180° apart). S has 1 Au at 2.36 Å, 2 Cd at 2.63 Å and 4 Cs (1 at 3.65, 1 at 3.87 and 2 at 4.03 Å). The shortest Cd–Cd distance is 3.44 Å, Au–Au 3.44 Å and Cd–Au 3.57 Å.", "Formation energy: −0.783 eV per atom, from bcc Cs (space group Im-3m), hcp Cd (space group P6_3/mmc), fcc Au (space group Fm-3m) and orthorhombic S₈ (space group Fddd).", "Magnetism: no moments survive from a start with parallel spins.", "Band gap (BEEF-vdW): 2.15 eV, indirect, from the zone-boundary point k = (0, 1, 0.5) to Γ. The least direct gap is 2.48 eV, at Γ. Here k is in the reciprocal axes of the conventional cell."]}, "run_times": {"this_calculation": ["VASP, BEEF-vdW single point, 2 runs (10 atoms): 57 s (16 k-points, spin-polarised, light settings) and 1.9 min (96 k-points) on 16 vCPUs.", "The learned potential PET-OMat, finite-difference Hessian to precondition DFT's relaxation (10 atoms): 8 s on 4 vCPUs (Intel Xeon).", "VASP, BEEF-vdW relaxation (10 atoms, 16 k-points, 3 steps): 2.2 min on 16 vCPUs (Intel Xeon).", "VASP, BEEF-vdW single point with band energies (10 atoms, 36 k-points, bands at 91 k-points): 2.3 min on 16 vCPUs (AMD EPYC).", "Together these used 2.0 vCPU-hours."]}}